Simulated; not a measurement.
{"material": "Li(110) on TaSi₂(10−11) (C40 structure)", "family": "metal films on ceramics with which they would react", "design": {"metal": "Li(110)", "substrate": "TaSi2(10-11)"}, "interface": "Li(110) on TaSi₂(10−11) (C40 structure)", "metal_structure": "bcc", "model": "A clean film on a clean face, at 0 K. It is strained to a common cell with at least six of its atoms to a layer, and never to a smaller one or a multiple of that, even where the two lattices match, so it usually meets the face at many different sites. The work of adhesion is the work to part them, or twice the metal's surface energy if that is less. The contact angle follows from it by the Young–Dupré equation.", "method": "r²SCAN+rVV10 with PAW at 450 eV, in the DFT code. The learned potential PET-MAD searched for the face's reconstruction and the film's placing, and DFT relaxed the lowest that it found, with the ceramic's lower half held and the film's outer layers rigid. There is no dipole correction. Each material's crystal and surface energy, and an insulator's band edges, were calculated once beforehand, and aren't among this design's timed runs.", "check_against_measurements": {"summary": "This method failed its check. On 45 pairs that would react, changes in the work of adhesion were 1.3 J/m² from those of liquid drops, mostly read at second hand, where 0.45 was allowed and predicting none gives 0.94. Under half of the large changes had the right sign. The drops' works were divided by 0.78, for temperature. A real drop lies on the products of its reaction, while this film lies on the unreacted crystal. The angle was not scored, and the height and any barrier are unchecked.", "properties": {}}, "caution": "Some of these results are doubtful; see the notes after them.", "work_of_adhesion_J_per_m2": 1.1, "work_to_part_J_per_m2": 1.95, "work_to_part_before_sides_relax_J_per_m2": 2.24, "work_to_part_by_PET_MAD_J_per_m2": 1.82, "given_back_as_sides_relax_J_per_m2": {"film": 0.25, "ceramic": 0.03}, "contact_angle_degrees": 0, "metal_surface_energy_J_per_m2": 0.55, "ceramic_surface_energy_mean_of_both_faces_J_per_m2": 2.44, "first_layer_above_highest_ceramic_atom_angstrom": 1.38, "first_layer_to_nearest_ceramic_atom": {"Li–Si": {"least_angstrom": 2.4, "mean_angstrom": 2.61, "film_atoms": 13, "film_atoms_near_the_least": 12, "near_means_within_angstrom": 0.35}, "Li–Ta": {"least_angstrom": 2.85, "mean_angstrom": 2.99, "film_atoms": 13, "film_atoms_near_the_least": 12, "near_means_within_angstrom": 0.35}}, "in_the_top_angstrom_of_a_cell_of_the_bare_face": "2 Si and 1 Ta", "area_angstrom2": 110.8, "film_principal_strains": [0.0292, -0.0298], "angle_as_laid_between_film_shortest_in_plane_bond_and_face_shortest_repeat_degrees": 36.9, "k_mesh": [5, 1, 1], "crystals": ["TaSi₂ is indexed in P6422, with a = 4.767 Å, c = 6.556 Å, as DFT relaxed it. It started from the Crystallography Open Database's entry 1532207, which PET-MAD relaxed first."], "structure_relaxed_by_PET_MAD": {"cell_angstrom": [[-1.402, 4.556, 0.0], [-21.513, -9.112, 0.0], [0.0, 0.0, 29.909]], "elements": ["Si", "Si", "Si", "Si", "Si", "Si", "Si", "Si", "Si", "Si", "Si", "Si", "Ta", "Ta", "Ta", "Ta", "Ta", "Ta", "Ta", "Ta", "Ta", "Si", "Si", "Si", "Si", "Si", "Si", "Si", "Si", "Si", "Si", "Si", "Si", "Si", "Si", "Si", "Si", "Si", "Si", "Ta", "Ta", "Ta", "Ta", "Ta", "Ta", "Ta", "Ta", "Ta", "Si", "Si", "Si", "Si", "Si", "Si", "Si", "Si", "Si", "Si", "Si", "Si", "Si", "Si", "Si", "Si", "Si", "Si", "Ta", "Ta", "Ta", "Ta", "Ta", "Ta", "Ta", "Ta", "Ta", "Si", "Si", "Si", "Si", "Si", "Si", "Li", "Li", "Li", "Li", "Li", "Li", "Li", "Li", "Li", "Li", "Li", "Li", "Li", "Li", "Li", "Li", "Li", "Li", "Li", "Li", "Li", "Li", "Li", "Li", "Li", "Li", "Li", "Li", "Li", "Li", "Li", "Li", "Li", "Li", "Li", "Li", "Li", "Li", "Li", "Li", "Li", "Li", "Li", "Li", "Li", "Li", "Li", "Li", "Li", "Li", "Li", "Li"], "positions_angstrom": [[-15.969, -3.622, 5.619], [-1.16, 0.934, 5.619], [-9.265, 0.934, 5.619], [-17.905, -4.965, 5.5], [-3.096, -0.409, 5.5], [-11.201, -0.409, 5.5], [-21.239, -3.959, 6.242], [-6.43, 0.596, 6.242], [-13.134, -3.959, 6.242], [-17.272, -6.675, 6.922], [-3.865, 2.437, 6.922], [-10.568, -2.119, 6.922], [-14.891, -5.803, 6.799], [-1.483, 3.309, 6.799], [-8.187, -1.247, 6.799], [-19.757, -6.047, 7.307], [-4.948, -1.491, 7.307], [-13.053, -1.491, 7.307], [-17.306, -4.055, 8.021], [-2.497, 0.501, 8.021], [-10.603, 0.501, 8.021], [-21.528, -7.872, 7.916], [-8.12, 1.24, 7.916], [-14.824, -3.316, 7.916], [-19.85, -3.614, 8.404], [-5.041, 0.942, 8.404], [-11.745, -3.614, 8.404], [-21.596, -5.336, 9.058], [-6.787, -0.78, 9.058], [-13.491, -5.336, 9.058], [-15.918, -6.053, 9.158], [-2.51, 3.059, 9.158], [-9.214, -1.497, 9.158], [-18.363, -5.642, 9.733], [-3.554, -1.086, 9.733], [-11.66, -1.086, 9.733], [-15.906, -3.706, 10.234], [-1.097, 0.849, 10.234], [-9.203, 0.849, 10.234], [-20.142, -7.443, 10.262], [-6.734, 1.668, 10.262], [-13.438, -2.887, 10.262], [-18.383, -3.152, 10.853], [-3.568, 1.395, 10.859], [-10.276, -3.153, 10.85], [-14.528, -5.702, 11.445], [-1.118, 3.376, 11.458], [-7.825, -1.169, 11.457], [-20.134, -4.998, 11.44], [-5.322, -0.446, 11.459], [-12.03, -4.988, 11.441], [-17.004, -5.196, 11.996], [-2.198, -0.663, 12.007], [-10.311, -0.651, 11.974], [-18.773, -6.935, 12.53], [-5.36, 2.154, 12.54], [-12.074, -2.384, 12.529], [-21.217, -7.731, 12.607], [-7.808, 1.397, 12.596], [-14.532, -3.121, 12.602], [-16.97, -2.671, 13.336], [-2.133, 1.819, 13.362], [-8.83, -2.706, 13.368], [-21.169, -5.396, 13.83], [-6.391, -0.857, 13.869], [-13.098, -5.311, 13.84], [-18.812, -4.465, 13.7], [-4.007, 0.049, 13.737], [-10.709, -4.475, 13.702], [-15.559, -4.734, 14.342], [-0.723, -0.256, 14.345], [-8.859, -0.22, 14.279], [-19.714, -7.456, 14.78], [-6.36, 1.646, 14.785], [-13.084, -2.79, 14.789], [-17.434, -6.373, 15.016], [-4.005, 2.631, 15.019], [-10.717, -1.874, 14.884], [-15.595, -2.293, 15.424], [-0.686, 2.192, 15.446], [-7.43, -2.385, 15.589], [-8.148, 0.068, 16.999], [-10.945, 0.641, 16.394], [-11.652, -2.028, 17.326], [-14.058, -0.514, 16.626], [-14.667, -3.23, 17.419], [-17.192, -1.257, 17.191], [-17.761, -3.945, 16.414], [-21.771, -0.763, 16.552], [-22.676, -3.727, 17.23], [-25.208, -1.66, 17.231], [-25.719, -4.292, 16.484], [-27.975, -2.74, 17.388], [-7.021, 3.795, 16.537], [-6.696, 0.647, 19.563], [-9.04, 2.267, 18.604], [-9.97, -0.662, 19.552], [-12.446, 0.821, 19.497], [-13.4, -1.889, 19.639], [-15.742, -0.189, 19.705], [-16.78, -2.892, 19.563], [-19.297, -0.872, 19.396], [-20.294, -3.476, 19.016], [-22.903, -1.647, 19.428], [-24.018, -4.508, 19.638], [-26.23, -2.775, 19.705], [-27.18, -5.456, 19.468], [-8.362, -0.044, 21.953], [-10.772, 1.708, 21.953], [-11.779, -1.096, 21.953], [-14.189, 0.657, 21.953], [-15.197, -2.147, 21.953], [-17.606, -0.395, 21.953], [-18.614, -3.198, 21.953], [-21.024, -1.446, 21.953], [-22.032, -4.25, 21.953], [-24.441, -2.497, 21.953], [-25.449, -5.301, 21.953], [-27.859, -3.549, 21.953], [-7.354, 2.76, 21.953], [-6.653, 0.482, 24.41], [-9.063, 2.234, 24.41], [-10.071, -0.57, 24.41], [-12.48, 1.182, 24.41], [-13.488, -1.621, 24.41], [-15.898, 0.131, 24.41], [-16.906, -2.672, 24.41], [-19.315, -0.92, 24.41], [-20.323, -3.724, 24.41], [-22.733, -1.972, 24.41], [-23.74, -4.775, 24.41], [-26.15, -3.023, 24.41], [-27.158, -5.827, 24.41]]}, "structure_relaxed_by_DFT": {"cell_angstrom": [[-1.402, 4.556, 0.0], [-21.513, -9.112, 0.0], [0.0, 0.0, 29.909]], "elements": ["Si", "Si", "Si", "Si", "Si", "Si", "Si", "Si", "Si", "Si", "Si", "Si", "Ta", "Ta", "Ta", "Ta", "Ta", "Ta", "Ta", "Ta", "Ta", "Si", "Si", "Si", "Si", "Si", "Si", "Si", "Si", "Si", "Si", "Si", "Si", "Si", "Si", "Si", "Si", "Si", "Si", "Ta", "Ta", "Ta", "Ta", "Ta", "Ta", "Ta", "Ta", "Ta", "Si", "Si", "Si", "Si", "Si", "Si", "Si", "Si", "Si", "Si", "Si", "Si", "Si", "Si", "Si", "Si", "Si", "Si", "Ta", "Ta", "Ta", "Ta", "Ta", "Ta", "Ta", "Ta", "Ta", "Si", "Si", "Si", "Si", "Si", "Si", "Li", "Li", "Li", "Li", "Li", "Li", "Li", "Li", "Li", "Li", "Li", "Li", "Li", "Li", "Li", "Li", "Li", "Li", "Li", "Li", "Li", "Li", "Li", "Li", "Li", "Li", "Li", "Li", "Li", "Li", "Li", "Li", "Li", "Li", "Li", "Li", "Li", "Li", "Li", "Li", "Li", "Li", "Li", "Li", "Li", "Li", "Li", "Li", "Li", "Li", "Li", "Li"], "positions_angstrom": [[-15.969, -3.622, 5.619], [-1.16, 0.934, 5.619], [-9.265, 0.934, 5.619], [-17.905, -4.965, 5.5], [-3.096, -0.409, 5.5], [-11.201, -0.409, 5.5], [-21.239, -3.959, 6.242], [-6.43, 0.596, 6.242], [-13.134, -3.959, 6.242], [-17.272, -6.675, 6.922], [-3.865, 2.437, 6.922], [-10.568, -2.119, 6.922], [-14.891, -5.803, 6.799], [-1.483, 3.309, 6.799], [-8.187, -1.247, 6.799], [-19.757, -6.047, 7.307], [-4.948, -1.491, 7.307], [-13.053, -1.491, 7.307], [-17.306, -4.055, 8.021], [-2.497, 0.501, 8.021], [-10.603, 0.501, 8.021], [-21.528, -7.872, 7.916], [-8.12, 1.24, 7.916], [-14.824, -3.316, 7.916], [-19.85, -3.614, 8.404], [-5.041, 0.942, 8.404], [-11.745, -3.614, 8.404], [-21.596, -5.336, 9.058], [-6.787, -0.78, 9.058], [-13.491, -5.336, 9.058], [-15.918, -6.053, 9.158], [-2.51, 3.059, 9.158], [-9.214, -1.497, 9.158], [-18.363, -5.642, 9.733], [-3.554, -1.086, 9.733], [-11.66, -1.086, 9.733], [-15.906, -3.706, 10.234], [-1.097, 0.849, 10.234], [-9.203, 0.849, 10.234], [-20.142, -7.443, 10.262], [-6.734, 1.668, 10.262], [-13.438, -2.887, 10.262], [-18.377, -3.155, 10.858], [-3.565, 1.396, 10.863], [-10.272, -3.154, 10.854], [-14.52, -5.7, 11.476], [-1.111, 3.386, 11.489], [-7.818, -1.163, 11.489], [-20.125, -4.992, 11.476], [-5.313, -0.441, 11.488], [-12.02, -4.982, 11.476], [-17.019, -5.216, 11.976], [-2.209, -0.671, 11.988], [-10.32, -0.662, 11.966], [-18.776, -6.936, 12.533], [-5.355, 2.164, 12.545], [-12.071, -2.377, 12.527], [-21.206, -7.722, 12.628], [-7.792, 1.4, 12.614], [-14.509, -3.126, 12.624], [-16.944, -2.713, 13.329], [-2.13, 1.8, 13.355], [-8.811, -2.74, 13.366], [-21.15, -5.391, 13.877], [-6.36, -0.871, 13.892], [-13.068, -5.338, 13.874], [-18.777, -4.474, 13.724], [-3.978, 0.058, 13.747], [-10.677, -4.476, 13.725], [-15.531, -4.765, 14.331], [-0.698, -0.264, 14.334], [-8.819, -0.232, 14.288], [-19.706, -7.455, 14.82], [-6.347, 1.615, 14.81], [-13.053, -2.826, 14.816], [-17.386, -6.441, 14.937], [-3.987, 2.618, 15.003], [-10.691, -1.903, 14.852], [-15.589, -2.331, 15.405], [-0.726, 2.159, 15.414], [-7.441, -2.383, 15.542], [-8.087, 0.172, 17.016], [-10.933, 0.65, 16.445], [-11.614, -2.036, 17.315], [-14.059, -0.576, 16.626], [-14.668, -3.318, 17.39], [-17.211, -1.355, 17.198], [-17.835, -4.046, 16.488], [-21.98, -0.757, 16.566], [-22.718, -3.658, 17.254], [-25.151, -1.674, 17.268], [-25.701, -4.334, 16.544], [-27.941, -2.726, 17.39], [-7.026, 3.779, 16.529], [-6.667, 0.641, 19.585], [-9.041, 2.303, 18.647], [-9.994, -0.626, 19.548], [-12.484, 0.844, 19.488], [-13.428, -1.871, 19.58], [-15.792, -0.187, 19.716], [-16.77, -2.884, 19.588], [-19.28, -0.874, 19.459], [-20.267, -3.454, 18.983], [-22.854, -1.645, 19.456], [-23.975, -4.516, 19.642], [-26.187, -2.791, 19.692], [-27.146, -5.479, 19.472], [-8.358, -0.044, 21.956], [-10.768, 1.708, 21.956], [-11.776, -1.095, 21.956], [-14.185, 0.657, 21.956], [-15.193, -2.147, 21.956], [-17.602, -0.394, 21.956], [-18.61, -3.198, 21.956], [-21.02, -1.446, 21.956], [-22.028, -4.249, 21.956], [-24.438, -2.497, 21.956], [-25.445, -5.301, 21.956], [-27.855, -3.548, 21.956], [-7.35, 2.76, 21.956], [-6.649, 0.482, 24.412], [-9.059, 2.234, 24.412], [-10.067, -0.57, 24.412], [-12.476, 1.183, 24.412], [-13.484, -1.621, 24.412], [-15.894, 0.131, 24.412], [-16.902, -2.672, 24.412], [-19.311, -0.92, 24.412], [-20.319, -3.724, 24.412], [-22.729, -1.971, 24.412], [-23.737, -4.775, 24.412], [-26.146, -3.023, 24.412], [-27.154, -5.826, 24.412]]}, "work_of_adhesion_is_capped": "The calculated work to part is larger than the metal's own work of cohesion, so the work of adhesion is the latter. The work to part is the interface's, and a margin of under about 0.1 J/m² doesn't settle which would break first.", "notes_on_the_results": {"warnings": ["The first layer's atoms have moved sideways against one another by 1.0 Å in rms, so that layer has turned or rearranged under the rest of the film, and the results are for that structure. In PET-MAD this placing takes 1.82 J/m² to part, against a median of 1.87 for all 16.", "By PET-MAD's energies of known phases, these two would react, by 0.16 eV an atom. This is their contact before any new phase has grown."]}, "run_times": ["search of a film's placings with PET-MAD (133 atoms): 133 s on 16 vCPUs (Intel Xeon).", "r²SCAN+rVV10 relaxation of a slab, 5 runs (52 to 133 atoms): 39 to 241 s each on 16 vCPUs (AMD EPYC)."]}